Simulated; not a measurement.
{"formula": "KPmTe4", "space_group": "P4/nbm", "property": "refractive index and optical absorption", "method": {"name": "r²SCAN+rVV10 by independent particles, moved to HSE06's gap, without excitons, local fields, phonons or spin–orbit coupling", "program": "our DFT code", "known_error": "We have no test with 4f electrons held in the core, and in our tests on 54 other crystals with direct gaps over 1.2 eV, it missed the refractive index measured below the gap by 3% on average."}, "notes": ["Local fields, which are strong in a molecule or a molecular ion, would lower the index most along its bonds, and can halve the birefringence. If p, d or f levels of Te form a band edge, spin–orbit coupling mixes them, which can brighten a weak or forbidden transition, though not one that parity forbids. The 4f electrons of Pm are held in the core, so every transition from or to them is missing, and the real crystal can absorb light below these onsets.", "The onsets share the error of HSE06's gap. In our tests on six semiconductors with 4f electrons in the core, HSE06's gap was narrower than the measured one, mostly an edge of absorption, by 0.35 eV on average and by up to 0.6.", "The remaining notes are on the crystal's structure and ground state.", "Pm is calculated as trivalent, with its 4f electrons held in the core, so their moment and levels are left out. Its PAW file is pslibrary's, regenerated with an added f projector that was set by agreement with VASP.", "Without spin–orbit coupling, a narrow gap in r²SCAN+rVV10 of a compound of Sb, Te, Hg or Tl can be too wide as well as too narrow.", "The ground state's values with spin–orbit coupling are our DFT code's without it, plus the changes that VASP finds in r²SCAN, since our DFT code can't add it with our PAW files that hold 4f electrons in the core."], "caution": "Some of these results are doubtful; see the notes after them.", "structure": {"origin_choice": 2, "cell": {"a": 6.899, "c": 8.669}, "sites": [["K", "2a", 0.25, 0.25, 0], ["Pm", "2b", 0.25, 0.25, 0.5], ["Te", "8m", 0.1067, 0.8933, 0.2822]], "relaxed_in": "r²SCAN+rVV10", "starting_structure": "a calculated one from the Alexandria database"}, "values": {"refractive_index_at_long_wavelengths": 3.03, "electronic_permittivity": 9.16, "refractive_index_at_589_nm": 4.14, "refractive_index_at_589_nm_by_polarisation": {"across c": 4.71, "along c": 2.65}, "birefringence_at_long_wavelengths": 0.86, "birefringence_at_589_nm": 2.065, "abbe_number": null, "onset_of_direct_absorption_at_1_per_μm_eV": 1.87, "onset_above_band_gap_eV": 1.13, "onset_of_direct_absorption_at_10_per_μm_eV": 2.04, "direct_absorption_at_589_nm_per_μm": 14, "efficiency_of_an_ideal_solar_cell_0.5_μm_thick_by_direct_absorption_percent": 7.3}, "ground_state": {"method": "r²SCAN+rVV10", "program": "our DFT code", "energy_above_hull_meV_per_atom": 0, "magnetic_order_without_4f_moments": "none"}, "notes_on_the_results": {"notes": ["Every transition is moved up by 0.36 eV, which makes the least direct gap 1.58 eV, as in HSE06. The band gap in HSE06 is 0.75 eV, and without phonons nothing is absorbed between the two.", "The transition across r²SCAN+rVV10's least direct gap, at Γ, is forbidden or nearly so: its Kane energy 2|p|²/m is under 0.01 eV. The first transition at that point whose mean Kane energy is 1 eV or more lies 0.62 eV higher.", "The polarisations' onsets lie close together: their spread, from where one reaches 1 per μm to where all do, is 0.07 eV.", "Up to 9 eV, the mean ε₂, smoothed by 0.1 eV, has peaks of 13 at 3.3 eV, 9.3 at 5.4 eV and 7.5 at 6.6 eV.", "Light of 589 nm lies above the direct gap, so the index there is the real part of a complex one, which we haven't tested and which can change fast with the wavelength. The mean index doesn't rise from 656 nm to 486, where it is 3.83 and 3.75, so it has no Abbe number.", "Sunlight (AM1.5G) offers 58.0 mA/cm² above the band gap of 0.75 eV, of which a film 500 nm thick on a mirror, with no reflection at its front, absorbs 18.3 by direct transitions. With only the radiative loss of a perfect absorber with that gap, a film's efficiency would be 7.3%. With so indirect a gap a real film also absorbs with a phonon's help, as silicon does, and could be far more efficient.", "Spin–orbit coupling, which is left out, narrows the least direct gap by an estimated 0.07 eV, and may move the onsets by as much."]}, "run_times": {"this_property": ["Our DFT code, HSE06 single point with band energies (12 atoms, 32 k-points, bands at 1 k-point): 2.2 min on 16 vCPUs (Intel Xeon).", "Our DFT code, r²SCAN+rVV10 single point with independent-particle optics (12 atoms, 72 k-points, 165 bands, k·p interpolation between the k-points): 2.2 min on 4 vCPUs (Intel Xeon).", "Our DFT code, r²SCAN+rVV10 single point with independent-particle optics (12 atoms, 72 k-points, 1 k-point for the optics, 31 empty bands): 51 s on 4 vCPUs (Intel Xeon).", "Together these used 48 vCPU-minutes."]}}